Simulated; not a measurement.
{"material": "amorphous Si₅₂Sr₁₇Al₁₆Y₁₅ oxynitride with 7% N", "family": "silicate glasses and oxynitrides", "design": {"base": "Si", "second": "Al", "second_percent": 16, "third": "Sr", "third_percent": 17, "fourth": "Y", "fourth_percent": 15, "nitrogen": 7}, "nominal_atomic_percent": {"Al": 6.11, "N": 4.33, "O": 57.48, "Si": 19.86, "Sr": 6.49, "Y": 5.73}, "method": "One cell of this glass, which learned potentials quenched from the melt and DFT then relaxed. One cell's values scatter about the glass's. Springs kept the hot anions from pairing. So fast a quench leaves more disorder than a real glass has, and the composition may really crystallise or unmix. VASP then calculated the cells in r²SCAN+rVV10 at one k-point, without spin. A cell counts as relaxed if no force is over 0.15 eV/Å. A learned potential proposes how the ions follow a strain or a field, and directions in which it slides are pinned. That can leave one cell's modulus a fifth too high. The moduli are Voigt's averages, an upper bound. Neighbours are counted within 1.32 times the cation's usual distance to its three nearest anions, and their means are over the cations. The mean bond length averages each kind of bond's median. The formation energy is from the elements' crystals and molecules, whose runs had their own cutoff and k-meshes, with no correction. The electrons' responses are plain r²SCAN's. The spectrum is of independent electrons on a finer mesh, with the empty bands raised by HSE06's shift. Tauc's line is fitted where α is 30,000 to 200,000 per cm, and no gap is given where it ends well below the cells' lowest transitions. The index is at 633 nm, from ε∞ in a finite field, with that spectrum's dispersion.", "check_against_measurements": {"summary": "Against measurements on dense films and bulk glasses of oxides and oxynitrides, this method's mean error, and its root-mean-square error in a change, were: density 1% low and 5% (45 cases); Young's modulus 18% low and 21% (29 cases); index 1% high and 3% (34 cases); dielectric constant κ 3% low and 37% (76 cases); Tauc gap 13% low and 23% (31 cases, and 1 with no value). Over amorphous materials of all sorts, they were 1% high and 2% for 50 bond lengths, and 1% high and 13% for 53 coordination numbers. No formation energy or thermal conductivity was compared.", "properties": {"density": {"bar": "met", "least_change_taken_as_resolved": "12%"}, "Young's modulus": {"bar": "missed, with an error in a change of 21% (23% among films), against a bar of 11% and 64% for predicting no change", "least_change_taken_as_resolved": "26%"}, "refractive index": {"bar": "missed, with an error in a change of 4.1% among films, against a bar of 3.5% and 19% for predicting no change", "least_change_taken_as_resolved": "7%"}, "dielectric constant κ": {"bar": "missed, with an error in a change of 37% (45% among films), against a bar of 15% and 90% for predicting no change", "least_change_taken_as_resolved": "45%"}, "Tauc gap": {"bar": "missed, with an error in a change of 23%, against a bar of 9% and 39% for predicting no change", "least_change_taken_as_resolved": "26%"}, "mean bond length": {"bar": "missed, with an error in a change of 2.7% among films, against a bar of 2% and 22% for predicting no change", "least_change_taken_as_resolved": "4%"}, "mean coordination number": {"bar": "missed, with an error in a change of 13% (15% among films), against a bar of 10% and 69% for predicting no change", "least_change_taken_as_resolved": "17%"}}}, "atoms_in_the_cell": {"Al": 7, "N": 5, "O": 58, "Si": 20, "Sr": 6, "Y": 6}, "density_g_per_cm3": 3.361, "youngs_modulus_gpa": 79.607, "mean_coordination": 4.795, "mean_bond_length_angstrom": 2.004, "formation_energy_ev_per_atom": -3.096, "static_dielectric_constant": 9.087, "refractive_index": 1.675, "tauc_gap_ev": 5.613, "bulk_modulus_gpa": 70.67, "shear_modulus_gpa": 30.332, "electronic_dielectric_constant": 2.756, "hse06_gap_between_levels_at_gamma_ev": 4.426, "failures": [], "structure_from_the_learned_potential": {"cubic_cell_side_angstrom": 11.18, "positions_angstrom": {"Al": [[1.846, 10.802, 6.504], [7.008, 5.848, 4.077], [7.36, 3.958, 1.6], [2.776, 8.223, 7.607], [7.938, 1.913, 10.496], [5.355, 9.602, 0.386], [2.413, 4.145, 4.681]], "N": [[4.342, 7.917, 6.728], [6.687, 2.931, 9.655], [1.156, 5.472, 4.556], [1.907, 7.056, 10.848], [1.318, 9.104, 6.936]], "O": [[11.049, 3.372, 7.206], [8.087, 5.433, 5.397], [6.231, 9.168, 10.131], [9.785, 0.361, 0.928], [5.531, 11.121, 8.689], [10.652, 7.001, 1.08], [3.149, 0.985, 1.515], [5.438, 10.986, 3.505], [1.359, 2.935, 3.522], [8.659, 5.113, 1.798], [5.706, 0.08, 6.088], [9.666, 2.439, 10.437], [5.447, 2.254, 2.228], [9.226, 5.62, 10.434], [3.677, 9.116, 0.535], [9.073, 5.06, 7.665], [10.191, 7.541, 6.279], [1.082, 4.882, 1.079], [4.338, 2.595, 11.107], [7.674, 1.862, 7.418], [6.496, 4.298, 3.249], [3.254, 7.329, 4.297], [0.725, 10.19, 2.664], [10.59, 2.696, 1.882], [1.177, 9.678, 10.96], [0.858, 1.722, 0.059], [0.636, 0.874, 6.87], [3.09, 8.951, 9.238], [1.757, 7.197, 2.309], [8.659, 9.535, 2.331], [1.603, 4.578, 9.516], [7.742, 0.19, 10.19], [10.635, 10.053, 5.199], [8.224, 7.538, 0.727], [7.756, 2.294, 1.089], [3.62, 5.205, 5.869], [6.477, 4.29, 7.246], [7.139, 6.824, 7.542], [5.405, 2.304, 4.759], [0.777, 8.139, 4.414], [5.665, 6.559, 4.873], [10.766, 1.026, 3.908], [6.22, 8.981, 1.753], [7.613, 7.286, 3.311], [4.979, 2.238, 7.605], [5.533, 0.185, 0.656], [1.922, 10.972, 4.747], [4.652, 4.721, 9.52], [10.001, 3.394, 4.481], [3.719, 3.905, 3.386], [6.088, 4.555, 0.567], [0.071, 6.448, 8.842], [2.674, 6.523, 8.271], [2.213, 3.054, 6.081], [2.069, 2.346, 8.474], [7.762, 9.677, 8.035], [7.612, 0.854, 4.258], [3.33, 0.113, 7.307]], "Si": [[10.499, 1.757, 0.524], [7.644, 8.282, 2.072], [2.431, 8.684, 10.703], [1.073, 6.451, 1.051], [5.184, 3.272, 3.481], [7.64, 5.399, 6.991], [9.191, 6.195, 0.725], [1.699, 6.896, 3.944], [0.433, 10.83, 4.098], [6.029, 0.778, 4.636], [1.544, 6.185, 9.395], [1.169, 2.38, 7.145], [6.921, 10.373, 9.199], [6.551, 2.81, 7.965], [4.852, 0.601, 7.385], [4.198, 6.724, 5.542], [10.949, 2.61, 3.482], [5.472, 3.752, 10.501], [0.118, 8.616, 5.832], [4.607, 1.438, 1.099]], "Sr": [[2.427, 0.482, 9.885], [3.287, 9.777, 3.026], [6.637, 8.721, 5.981], [9.228, 7.617, 8.561], [9.384, 1.239, 6.036], [5.219, 7.099, 9.038]], "Y": [[10.498, 4.287, 9.23], [10.416, 5.175, 5.728], [10.631, 9.543, 1.179], [3.286, 4.161, 7.902], [2.011, 3.03, 1.44], [7.5, 0.268, 2.116]]}}, "structure_relaxed_by_dft": {"cubic_cell_side_angstrom": 11.153, "positions_angstrom": {"Al": [[1.827, 10.776, 6.481], [6.998, 5.829, 4.066], [7.353, 3.945, 1.61], [2.777, 8.213, 7.572], [7.911, 1.902, 10.474], [5.348, 9.574, 0.4], [2.411, 4.135, 4.656]], "N": [[4.351, 7.905, 6.709], [6.655, 2.93, 9.655], [1.147, 5.46, 4.56], [1.922, 7.029, 10.808], [1.303, 9.074, 6.91]], "O": [[11.055, 3.387, 7.193], [8.054, 5.418, 5.398], [6.233, 9.129, 10.126], [9.771, 0.359, 0.911], [5.506, 11.08, 8.697], [10.629, 6.982, 1.038], [3.138, 0.964, 1.516], [5.403, 10.963, 3.5], [1.361, 2.946, 3.493], [8.661, 5.095, 1.79], [5.695, 0.065, 6.092], [9.634, 2.437, 10.403], [5.445, 2.236, 2.243], [9.172, 5.608, 10.383], [3.665, 9.098, 0.535], [9.04, 5.018, 7.663], [10.121, 7.533, 6.272], [1.066, 4.864, 1.065], [4.318, 2.604, 11.114], [7.67, 1.865, 7.424], [6.504, 4.274, 3.257], [3.224, 7.332, 4.29], [0.698, 10.16, 2.635], [10.555, 2.71, 1.859], [1.163, 9.645, 10.902], [0.864, 1.735, 0.039], [0.627, 0.879, 6.859], [3.1, 8.931, 9.205], [1.74, 7.19, 2.299], [8.649, 9.515, 2.33], [1.605, 4.555, 9.493], [7.743, 0.181, 10.162], [10.58, 10.045, 5.183], [8.208, 7.525, 0.718], [7.739, 2.288, 1.089], [3.623, 5.194, 5.842], [6.434, 4.278, 7.245], [7.13, 6.807, 7.549], [5.399, 2.298, 4.773], [0.725, 8.118, 4.394], [5.646, 6.547, 4.825], [10.731, 1.041, 3.877], [6.205, 8.945, 1.766], [7.638, 7.256, 3.31], [4.964, 2.217, 7.602], [5.531, 0.18, 0.656], [1.895, 10.958, 4.725], [4.625, 4.728, 9.522], [9.973, 3.402, 4.469], [3.723, 3.903, 3.376], [6.071, 4.558, 0.601], [0.07, 6.427, 8.81], [2.672, 6.506, 8.225], [2.23, 3.03, 6.043], [2.105, 2.344, 8.444], [7.739, 9.644, 8.012], [7.596, 0.832, 4.263], [3.31, 0.09, 7.297]], "Si": [[10.476, 1.759, 0.511], [7.637, 8.262, 2.076], [2.433, 8.657, 10.664], [1.08, 6.437, 1.034], [5.185, 3.263, 3.49], [7.612, 5.375, 6.99], [9.169, 6.177, 0.707], [1.672, 6.887, 3.937], [0.407, 10.807, 4.071], [6.009, 0.765, 4.639], [1.551, 6.161, 9.354], [1.189, 2.378, 7.121], [6.905, 10.337, 9.189], [6.53, 2.798, 7.97], [4.832, 0.58, 7.384], [4.188, 6.723, 5.516], [10.921, 2.625, 3.457], [5.449, 3.76, 10.503], [0.085, 8.603, 5.819], [4.603, 1.425, 1.114]], "Sr": [[2.44, 0.487, 9.87], [3.257, 9.772, 3.009], [6.662, 8.68, 5.965], [9.205, 7.614, 8.58], [9.361, 1.265, 6.01], [5.217, 7.079, 9.023]], "Y": [[10.477, 4.266, 9.213], [10.388, 5.173, 5.727], [10.594, 9.508, 1.139], [3.315, 4.154, 7.862], [2.031, 3.027, 1.41], [7.503, 0.274, 2.121]]}}, "run_times": ["melt and quench on the learned potential PET-MAD-S 1.6 (with VASP's single points, to correct its pressure), 6 runs (97 to 102 atoms): 6,257 to 7,250 s each on 4 vCPUs (AMD EPYC).", "r²SCAN+rVV10 relaxation in VASP, 6 runs (97 to 102 atoms): 404 to 1,417 s each on 16 vCPUs (AMD EPYC, Intel Xeon).", "r²SCAN response to a field in VASP, 4 runs (100 to 102 atoms): 1,062 to 1,861 s each on 16 vCPUs (AMD EPYC, Intel Xeon).", "r²SCAN+rVV10 force constants in VASP, 4 runs (100 to 102 atoms): 650 to 785 s each on 16 vCPUs (AMD EPYC).", "r²SCAN+rVV10 elastic constants in VASP, 6 runs (97 to 102 atoms): 759 to 1,596 s each on 16 vCPUs (AMD EPYC, Intel Xeon).", "HSE06 levels in VASP, 4 runs (100 to 102 atoms): 195 to 264 s each on 16 vCPUs (AMD EPYC, Intel Xeon).", "r²SCAN optical spectrum in VASP, 4 runs (100 to 102 atoms): 510 to 1,736 s each on 16 vCPUs (AMD EPYC, Intel Xeon)."]}